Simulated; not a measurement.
{"formula": "K3NpPu3S8", "space_group": "R-3m", "property": "effective masses", "method": {"name": "r²SCAN+rVV10 without spin–orbit coupling or phonons, as the bare bands' conductivity masses, averaged over each edge's carriers at 300 K", "program": "The DFT code and BoltzTraP2 26.3.1", "known_error": "We have no test on magnets or on bands as narrow as its electrons', whose masses depend strongly on the functional, and whose real carriers often hop as small polarons."}, "notes": ["A carrier's mass is the harmonic mean over directions.", "The distance to the next band is the least at one k-point, among the states within 0.1 eV of the edge.", "A density-of-states mass is that of one band with both spins which would hold as many carriers.", "The moments are held in their order, which a real crystal may have lost at 300 K. Another order, even of nearly the same energy, can halve or double a heavy mass.", "Values are capped at 50 mₑ. A heavier mass is only rough, and the interpolation's noise can make it far too light.", "In reality an actinide's 5f bands are much changed by spin–orbit coupling and by correlation, which are left out, so the figures for any edge that is made of them are only a rough guide.", "Coordinates of k are in the reciprocal axes of the conventional cell.", "The remaining notes are on the crystal's structure and ground state.", "A partly filled 5f shell has several states in r²SCAN, and a calculation can end in one that is up to 0.1 eV per atom above the lowest, with another gap and another ranking of the magnetic orders.", "The ground state's moments on neptunium and plutonium are the spins alone, without the orbital moments that spin–orbit coupling brings. The real moments on neptunium and plutonium, and their order, may be quite different, or they may vanish.", "r²SCAN puts the filled 5f levels of neptunium and plutonium too high and the empty ones too low, so the real gap may be much wider than r²SCAN's.", "With spin–orbit coupling a gap in r²SCAN+rVV10 is usually too narrow, so it needn't be nearer the real one than the gap without.", "r²SCAN+rVV10 can choose the wrong magnetic order, or give one to a crystal that really has none."], "caution": "Some of these results are doubtful; see the notes after them.", "structure": {"cell": {"a": 8.207, "c": 21.852}, "sites": [["K", "9d", 0.5, 0, 0.5], ["Np", "3a", 0, 0, 0], ["Pu", "9e", 0.5, 0, 0], ["S", "6c", 0, 0, 0.2653], ["S", "18h", 0.1616, 0.8384, 0.0661]], "relaxed_in": "r²SCAN+rVV10", "starting_structure": "a calculated one from the Alexandria database"}, "values": {"electron_mass_mₑ": 3.7, "electron_masses_by_direction_mₑ": {"in the ab plane": 2.5, "along c": "over 50"}, "electron_density_of_states_mass_mₑ": 6.9, "effective_density_of_conduction_states_at_300_K_per_cm3": 4.5e+20, "conduction_bottom_at": "zone-boundary point k = (0, 0.5, 1)", "distance_to_the_next_conduction_band_of_its_spin_eV": 0.03, "distance_to_the_conduction_bottom_of_the_other_spin_eV": 0.9, "hole_mass_mₑ": 2.4, "hole_masses_by_direction_mₑ": {"in the ab plane": 1.6, "along c": "over 50"}, "hole_density_of_states_mass_mₑ": 2.0, "effective_density_of_valence_states_at_300_K_per_cm3": 6.9e+19, "valence_top_at": "Γ", "distance_to_the_next_valence_band_of_its_spin_eV": 0.0, "distance_to_the_valence_top_of_the_other_spin_eV": 1.84}, "ground_state": {"method": "r²SCAN+rVV10", "program": "dft", "energy_above_hull_meV_per_atom": 8, "magnetic_order": "ferromagnetic", "kind_of_order_is_decided_in_this_method": false}, "notes_on_the_results": {"notes": ["Spin–orbit coupling, which is left out, takes much of r²SCAN+rVV10's gap, so the real masses may be far from these, and even several times lighter.", "Electrons, whose edge lies at the zone-boundary point k = (0, 0.5, 1): 2.48 mₑ in the ab plane and 420 along c, with a harmonic mean of 3.71. Their density-of-states mass, that of one band with both spins which would hold as many carriers as all their valleys do, is 6.87 mₑ. At the edge's own wavevector, the next band of its spin lies 0.26 eV higher. Among the states within 0.1 eV of the edge, that vertical distance falls to about 0.03 eV. The other spin's edge lies about 0.90 eV higher.", "Holes, whose edge lies at Γ: 1.62 mₑ in the ab plane and 130 along c, with a harmonic mean of 2.41. Their density-of-states mass, that of one band with both spins which would hold as many carriers as all their valleys do, is 1.97 mₑ. At the edge's own wavevector, the next band of its spin lies 0.08 eV lower. Among the states within 0.1 eV of the edge, that vertical distance falls to zero. The other spin's edge lies about 1.84 eV lower.", "The gap of these bands, 0.41 eV, is well under HSE06's, 1.86, so their edges may be other states than the real ones, or have other shapes.", "The remaining notes are on the crystal's structure and ground state.", "The magnetic order is undecided, since the states that were compared may fill their orbitals differently."]}, "run_times": {"this_property": ["r²SCAN+rVV10 single point with band energies, 6 runs (15 atoms, 98 k-points, spin-polarised): from 42 s (bands at 1 k-point) to 2.6 min (bands at 320 k-points) on 16 vCPUs (Intel Xeon), summing to 11 min.", "BoltzTraP2, band interpolation and Boltzmann transport (15 atoms, 15 bands, 376 irreducible k-points): 4 s on 4 vCPUs (AMD EPYC).", "Together these used 2.9 vCPU-hours."]}}